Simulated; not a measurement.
{"formula": "ScCoRu2C", "space_group": "P4/mmm", "property": "orbital make-up of the electronic states", "method": {"name": "r²SCAN, with Löwdin's projections of the states", "program": "our DFT code", "known_error": "In our tests on 61 crystals, our DFT code and VASP agreed within 0.05 eV on a centre and 1 point on a share nine times in ten, but another choice of orbitals often changes a share by 10 to 60% of itself, and typically moves a centre by 0.1 eV, or by 0.3 for an early metal's d and 0.7 for a metal's p."}, "notes": ["Our DFT code projects the states on free atoms' orbitals, made orthogonal by Löwdin's method, and our own script averages over energy, so counts and shares are approximate.", "A shell's centre is the mean energy of the middle 80% of its filled states, over all its element's atoms, and its marks are the means around their 10% and 90% points. Its count includes its share of the bonds, so a formally empty shell has one too.", "Energies are from the Fermi level, and states are counted down to −12 eV, or −17 for Sc 3d and C 2p. A shell may have gaps between its marks, so its centre is a mean and needn't be a level. Weight in a distant band can pull a mark far out, and the centre too.", "Densities of states are of both spins, and are converged to about 5%, except beside narrow peaks and in dips. Those at the Fermi level are averaged over about 0.1 eV, so beside a steep edge they take in its tail.", "The rest of the states lies in shells that aren't named, such as most elements' outer s, or in no orbital, as between the atoms. Most metals' empty p shells aren't projected on, so their neighbours' counts and shares take in part of that weight.", "The d shell of Sc is wide enough to take in part of the neighbours' states, so its weight in the filled states and at the Fermi level can be too high.", "The remaining notes are on the crystal's structure and ground state.", "r²SCAN puts the magnetic metals Cr, Fe and Co too low in energy beside many of their compounds, so one that has been made can seem unstable, most of all where that element is among its competing phases."], "caution": "The crystal's structure or ground state is in some doubt; see the notes after the results.", "structure": {"cell": {"a": 4.082, "c": 3.792}, "sites": [["Sc", "1a", 0, 0, 0], ["Co", "1c", 0.5, 0.5, 0], ["Ru", "2e", 0, 0.5, 0.5], ["C", "1d", 0.5, 0.5, 0.5]], "relaxed_in": "r²SCAN", "starting_structure": "a calculated one from the Open Quantum Materials Database"}, "values": {"filled_shells": {"Sc 3d": {"electrons_per_atom": 1.8, "centre_eV": -2.39, "lower_mark_eV": -4.5, "upper_mark_eV": -0.8}, "Co 3d": {"electrons_per_atom": 7.6, "centre_eV": -2.47, "lower_mark_eV": -4.7, "upper_mark_eV": -0.9}, "Ru 4d": {"electrons_per_atom": 7.2, "centre_eV": -2.57, "lower_mark_eV": -5.4, "upper_mark_eV": -0.8}, "C 2p": {"electrons_per_atom": 3.3, "centre_eV": -5.69, "lower_mark_eV": -7.3, "upper_mark_eV": -2.7}}, "states_at_the_fermi_level_per_eV_per_atom": 0.4, "mean_states_per_eV_per_atom_in_ranges_from_the_fermi_level": {"−1.5 to 0 eV": 1.01, "−0.3 to 0 eV": 0.44, "0 to 0.3 eV": 0.32, "0 to 1.5 eV": 0.41}, "shares_at_the_fermi_level_percent": {"Ru 4d": 62, "Co 3d": 26, "Sc 3d": 4, "C 2p": 2, "the rest": 7}, "states_at_the_fermi_level_per_eV_per_atom_of_its_element": {"Sc 3d": 0.08, "Co 3d": 0.51, "Ru 4d": 0.62, "C 2p": 0.04}}, "ground_state": {"method": "r²SCAN", "program": "our DFT code", "energy_above_hull_meV_per_atom": 12, "magnetic_order": "antiferromagnetic"}, "notes_on_the_results": {"notes": ["Within 1.5 eV of the Fermi level the density of states, per eV and atom and averaged over about 0.1 eV, is highest (1.71) at −1.35 eV. It stays above half of that from −1.63 to −0.63 eV, which reaches beyond those 1.5 eV. Within 1.5 eV of the Fermi level it is lowest (0.23) at +1.10 eV.", "The remaining notes are on the crystal's structure and ground state.", "Only some starts reach its moments, and DFT often gives such a metal moments that the real one lacks, so this one's may not be real."]}, "run_times": {"this_property": ["Our DFT code, r²SCAN single point with density of states (10 atoms, 324 k-points, 2,448-point k-mesh for the density of states, spin-polarised): 41 s on 16 vCPUs (AMD EPYC)."]}}